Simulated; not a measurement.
{"formula": "Ca7CuPt2O12", "space_group": "C2", "property": "surface energy and band edges", "of": {"face": "(1 1 0)", "terminations": ["O, with 2 Ca at 0.35 Å beneath it as cut", "Ca, with O at 0.23 Å beneath it as cut"]}, "method": {"name": "r²SCAN on a slab", "program": "dft"}, "notes": ["Those differ slightly, which adds to the error of any difference between the runs, and can by itself fail a check.", "The cut breaks 28.4 Ca–O (2.29 to 2.83 Å) and 2.4 Pt–O (2.04 Å) bonds per nm², for the two new faces together.", "The slab's two sides differ, so its energy and stress are their means, and any pair of numbers is in the order of the terminations.", "The slab is bare and stoichiometric. A learned potential (PET-OMat) chose its cut.", "The values leave out spin–orbit coupling.", "The remaining notes are on the crystal's structure and ground state.", "r²SCAN binds monovalent Cu in oxides too weakly against divalent Cu and the metal, by about 0.1 eV for each Cu atom in our test against measurement. So it makes Cu₂O unstable against CuO and Cu, though the real one is stable.", "r²SCAN can choose the wrong magnetic order, or give one to a crystal that really has none."], "caution": "Some of these results are doubtful; see the notes after them.", "structure": {"cell": {"a": 9.145, "b": 9.311, "c": 6.487, "beta": 91.1}, "sites": [["Ca", "2a", 0, 0, 0], ["Ca", "2a", 0, 0.3582, 0], ["Ca", "2b", 0, 0.2104, 0.5], ["Ca", "4c", 0.1808, 0.6836, 0.1341], ["Ca", "4c", 0.1867, 0.5415, 0.6322], ["Cu", "2b", 0, 0.8036, 0.5], ["Pt", "4c", 0.246, 0.8693, 0.75], ["O", "4c", 0.0641, 0.4741, 0.3034], ["O", "4c", 0.0557, 0.7645, 0.793], ["O", "4c", 0.1359, 0.0518, 0.6868], ["O", "4c", 0.1372, 0.1878, 0.1822], ["O", "4c", 0.2131, 0.8038, 0.456], ["O", "4c", 0.2375, 0.4274, 0.9505]], "relaxed_in": "r²SCAN", "starting_structure": "a measured one from the Crystallography Open Database", "slab": {"atoms": 66, "thickness_A": 19.6, "surface_cell": {"a": 6.49, "b": 6.53, "gamma": 89.2}}}, "values": {"mean_surface_energy_J_per_m2": null, "ionisation_energy_eV": null, "electron_affinity_eV": null}, "ground_state": {"method": "r²SCAN", "program": "dft", "energy_above_hull_meV_per_atom": 15, "magnetic_order": "ferromagnetic", "kind_of_order_is_decided_in_this_method": false}, "notes_on_the_results": {"notes": ["As cut, the slab has an electric field inside, from a polar cut or from charge that passes between its sides, and it wasn't relaxed. Another termination of this face needn't have one. Such a field tilts a slab's levels, and makes its energy depend on its thickness. So its figures are unreliable, and none is given as a value.", "The remaining notes are on the crystal's structure and ground state.", "The magnetic order is undecided, since the lowest states are too close to rank with confidence.", "The gap depends on the order: in r²SCAN and on the same k-points, another state, with opposed spins and no net moment, has a gap that is 0.10 eV wider.", "Without a U, the gap in r²SCAN of a compound with moments on an open d shell can be several times too narrow."], "on_the_method": {"known_error": "None applies, since it gives no value."}}, "run_times": {"this_property": ["The learned potential PET-OMat, first guess at the structure, which DFT may not use (22 atoms): 16 s on 4 vCPUs (AMD EPYC).", "The learned potential PET-OMat, screening and relaxations of candidate slabs, 6 runs (at most 96 atoms): from 72 s (1 face) to 10 min (14 faces) on 16 vCPUs, summing to 19 min.", "r²SCAN single point, with its SCF unconverged (110 atoms, 12 k-points, spin-polarised, cell with vacuum): 55 min on 16 vCPUs (AMD EPYC).", "r²SCAN single point, 2 runs (110 atoms, spin-polarised, cell with vacuum): 77 min (12 k-points) and 81 min (54 k-points) on 32 vCPUs.", "r²SCAN single point (66 atoms, 81 k-points, spin-polarised, cell with vacuum): 86 min on 16 vCPUs (AMD EPYC).", "r²SCAN single point, 29 runs (spin-polarised): from 19 s (22 atoms, 72 k-points) to 18 min (110 atoms, 54 k-points, cell with vacuum) on 16 vCPUs (AMD EPYC), summing to 1.9 h.", "r²SCAN single point, 6 runs (spin-polarised, cell with vacuum): from 7.9 min (66 atoms, 81 k-points) to 22 min (132 atoms, 36 k-points) on 32 vCPUs (AMD EPYC), summing to 97 min.", "r²SCAN relaxation in a fixed cell, 6 runs (spin-polarised, cell with vacuum): from 89 s (44 atoms, 9 k-points, 6 steps) to 17 min (88 atoms, 18 k-points, 5 steps) on 16 vCPUs (AMD EPYC), summing to 41 min.", "r²SCAN relaxation in a fixed cell (132 atoms, 18 k-points, spin-polarised, cell with vacuum, 6 steps): 23 min on 32 vCPUs (AMD EPYC).", "r²SCAN single point with band energies, 2 runs (spin-polarised, cell with vacuum): 6.2 min (66 atoms, 25 k-points, bands at 20 k-points) and 13 min (110 atoms, 20 k-points, bands at 17 k-points) on 16 vCPUs (AMD EPYC).", "r²SCAN single point with band energies (22 atoms, 32 k-points, bands at 1 k-point, spin-polarised): 41 s on 4 vCPUs (AMD EPYC).", "r²SCAN single point with band energies (132 atoms, 36 k-points, bands at 17 k-points, spin-polarised, cell with vacuum): 28 min on 32 vCPUs (AMD EPYC).", "HSE06 single point (22 atoms, 32 k-points, spin-polarised): 68 s on 16 vCPUs (AMD EPYC).", "HSE06 single point (44 atoms, 9 k-points, spin-polarised, cell with vacuum): 75 min on 16 vCPUs (AMD EPYC).", "HSE06 single point (88 atoms, 8 k-points, spin-polarised, cell with vacuum): 4.4 h on 32 vCPUs (Intel Xeon).", "HSE06 single point, unfinished (66 atoms, 6 k-points, spin-polarised, cell with vacuum): 5.0 h on 16 vCPUs (AMD EPYC).", "Together these used 495 vCPU-hours.", "These runs were for 9 cuts of its faces together."]}}